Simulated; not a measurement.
{"formula": "CuCdCl4·4H2O", "space_group": "P-1", "property": "relaxed structure and formation energy", "method": {"name": "r²SCAN+rVV10", "program": "dft", "known_error": "On layered crystals in our tests, it missed measured formation enthalpies by 0.08 eV per atom and volumes by 1.9% on average. Its competing phases and elements may have used one too. Put on one zero, their energies agreed within 0.13 meV per atom in nine of ten, but about one magnetic run in fifty ended in another state."}, "notes": ["The hull is built from a list of measured and predicted phases of these elements, in the same method. Most of those were relaxed by a learned potential and then loosely by DFT, which in a few left the potential's cell as it was.", "In our tests the cohesive energies of 22 transition metals missed by 0.4 eV per atom on average, and a compound carries its elements' errors in proportion.", "The formation energy leaves out zero-point energy, which matters with so much hydrogen.", "A label such as O1 counts that element's sites, in the structure's order.", "Our list of phases has no other structure of this formula, so none was compared.", "Its gap is called direct or indirect in the zone of the magnetic cell, which is twice as large as the crystal's primitive cell and folds its bands.", "Without a U, the gap in r²SCAN+rVV10 of a compound with moments on an open d shell can be several times too narrow.", "r²SCAN+rVV10 can choose the wrong magnetic order, or give one to a crystal that really has none."], "caution": "Some of these results are doubtful; see the notes after them.", "structure": {"cell": {"a": 3.864, "b": 6.946, "c": 8.583, "alpha": 87.95, "beta": 83.01, "gamma": 74.74}, "sites": [["Cu", "1a", 0, 0, 0], ["Cd", "1f", 0.5, 0, 0.5], ["O", "2i", 0.1288, 0.7186, 0.9551], ["O", "2i", 0.2679, 0.494, 0.2092], ["H", "2i", 0.1098, 0.4097, 0.2459], ["H", "2i", 0.1531, 0.6399, 0.0541], ["H", "2i", 0.3542, 0.6634, 0.8853], ["H", "2i", 0.278, 0.5694, 0.3016], ["Cl", "2i", 0.1277, 0.737, 0.53], ["Cl", "2i", 0.4345, 0.0595, 0.8063]], "relaxed_in": "r²SCAN+rVV10", "before_relaxation": {"source": "a measured one from the Crystallography Open Database", "space_group": "P-1", "cell": {"a": 3.827, "b": 7.159, "c": 8.776, "alpha": 87.59, "beta": 82.73, "gamma": 75.64}, "sites": [["Cu", "1a", 0, 0, 0], ["Cd", "1f", 0.5, 0, 0.5], ["O", "2i", 0.1278, 0.7254, 0.9631], ["O", "2i", 0.2781, 0.4949, 0.2125], ["H", "2i", 0.128, 0.444, 0.233], ["H", "2i", 0.158, 0.656, 0.044], ["H", "2i", 0.303, 0.677, 0.901], ["H", "2i", 0.304, 0.554, 0.291], ["Cl", "2i", 0.1183, 0.7469, 0.5269], ["Cl", "2i", 0.4358, 0.0509, 0.8057]]}}, "values": {"formation_energy_eV_per_atom": -1.097, "energy_above_hull_meV_per_atom": 0, "cohesive_energy_eV_per_atom": 3.36, "band_gap_eV": 1.49, "gap_is_direct": true, "least_direct_gap_eV": 1.49, "density_g_per_cm3": 2.93, "volume_Å3_per_atom": 12.26, "magnetic_order": "antiferromagnetic", "kind_of_order_is_decided_in_this_method": false, "net_moment_μB_per_formula_unit": 0.0, "dimensions_of_bonding": 2, "is_polar": false, "nearest_neighbours_Å": {"O–H": 0.97, "Cu–O": 1.93, "H–Cl": 2.25, "Cu–Cl": 2.32, "Cd–Cl": 2.6}, "neighbours": {"Cu": "2 O at 1.93 Å (180° apart) and 4 Cl (2 at 2.32 and 2 at 2.84 Å) [CuO₂Cl₄ octahedron, uneven bonds, angles 84 to 96°]", "Cd": "6 Cl (2 at 2.60, 2 at 2.65 and 2 at 2.66 Å) [CdCl₆ octahedron, angles 85 to 95°]", "O1": "2 H at 0.99 Å (106° apart) and 1 Cu at 1.93 Å", "O2": "2 H at 0.97 and 0.98 Å (105° apart)", "H1 and H4": "1 O at 0.97 to 0.98 Å, facing 1 Cl at 2.25 to 2.35 Å (O–H···Cl 144 to 163°)", "H2 and H3": "1 O at 0.99 Å, facing 1 O at 1.68 to 1.71 Å (O–H···O 164 to 170°)", "Cl1": "1 H at 2.25 Å (bonded to another atom) and 2 Cd at 2.60 and 2.66 Å (Cd–Cl–Cd 95°)", "Cl2": "2 Cu at 2.32 and 2.84 Å and 1 Cd at 2.65 Å"}, "shortest_distances_of_other_pairs_Å": {"Cu–Cu": 3.86, "Cd–Cd": 3.86}, "lowest_mixture_of_other_formulas": [{"formula": "CuCl2·2H2O", "space_group": "Pmna", "share_of_atoms": 0.5, "formation_energy_eV_per_atom": -0.98, "structure_is_from": "the Materials Project"}, {"formula": "H2O", "space_group": "R-3", "share_of_atoms": 0.333, "formation_energy_eV_per_atom": -1.067, "structure_is_from": "the Materials Project"}, {"formula": "CdCl2", "space_group": "R-3m", "share_of_atoms": 0.167, "formation_energy_eV_per_atom": -1.429, "structure_is_from": "the Materials Project"}], "energy_above_that_mixture_meV_per_atom": -12}, "measured": ["Measured at 299 K: a = 3.827 Å, b = 7.159 Å, c = 8.776 Å, α = 87.59°, β = 82.73° and γ = 75.64° (Kortz and Dickman, Acta Crystallographica C, 2000; COD 2010704). The relaxed volume is 4.5% smaller. In the measured cell, the relaxed fractional coordinates put every atom but H within 0.09 Å of its measured place, and every H within 0.29 Å. A measured place of H is often rough, above all where it was found with X-rays, which hardly see H and put it too near the atom that it is bonded to.", "Measured: volume 12.84 Å³/atom (299 K, diffraction)."], "notes_on_the_results": {"notes": ["DFT reaches this structure both by itself and after a learned potential has taken the relaxation's first steps. No distortion of lower symmetry was looked for, except any that an order of spins or orbitals brings, so the crystal may be unstable against one.", "Through its 2 O and 4 Cl, Cu shares edges with 2 Cu, and corners with 4 Cd. Through its 6 Cl, Cd shares edges with 2 Cd, and corners with 4 Cu.", "The strongest bonds, judged by their lengths, form layers and separate H₂O groups, and the shortest contact between those is O–H at 1.68 Å. Between atoms other than H it is O–O at 2.66 Å.", "The formation energy is relative to fcc Cu, hcp Cd, O₂ molecules, H₂ molecules and Cl₂ molecules.", "The relaxed crystal is itself among the listed phases, one from the Materials Project, and the Materials Project or the COD lists a sample in its space group.", "The magnetic order is undecided, since the lowest states are too close to rank with confidence.", "The gap depends on the order: in r²SCAN+rVV10 and on the same k-points, another state, with a net moment of 1.0 μB per formula unit, has a gap that is 0.07 eV narrower."]}, "run_times": {"relaxation_and_ground_state": ["r²SCAN+rVV10 single point, 13 runs (spin-polarised): from 6 s (18 atoms, 48 k-points, light settings) to 17 s (72 atoms, 12 k-points, light settings) on 16 vCPUs (AMD EPYC), summing to 2.0 min.", "r²SCAN+rVV10 single point (18 atoms, 48 k-points, light settings): 11 s on 4 vCPUs (AMD EPYC).", "r²SCAN+rVV10 relaxation, 4 runs (spin-polarised): from 14 s (18 atoms, 30 k-points, 7 steps) to 32 s (36 atoms, 96 k-points, 2 steps) on 16 vCPUs (AMD EPYC), summing to 91 s.", "r²SCAN+rVV10 single point with band energies, 2 runs (36 atoms, 96 k-points, spin-polarised): 31 s (bands at 38 k-points) and 59 s (bands at 112 k-points) on 16 vCPUs (AMD EPYC).", "Together these used 81 vCPU-minutes."]}}